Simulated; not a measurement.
{"material": "PbSnO₃/BaTiO₃ on PrScO₃(001)", "family": "junctions of perovskite oxides", "design": {"substrate": "PrScO3", "face": "001", "first": "PbSnO3", "second": "BaTiO3"}, "junction": "PbSnO₃/BaTiO₃ on PrScO₃(001)", "structure": "perovskite", "substrate": "PrScO₃", "face": "(001)", "method": {"program": "dft", "version": "0.2.0 for most permittivities and relaxations of superlattices", "settings": "PAW at 520 eV. Each layer is relaxed in r²SCAN as a strained bulk crystal. Its band edges are those of a dielectric-dependent hybrid, which is PBE0 with its share of exact exchange set once to the inverse of the layer's electronic permittivity in r²SCAN. r²SCAN adds the shifts from a finer k-mesh and from spin–orbit coupling. The potentials at the atoms of an r²SCAN superlattice line up the two layers, whose middles are held while the interfaces relax, and the barriers are the mean of its two interfaces'."}, "check_against_measurements": {"summary": "The barrier for holes was compared with five measured junctions (Schafranek et al., 2011; Treske et al., 2015; Baniecki et al., 2017; Kim et al., 2019; Hoffmann et al., 2026), which are too few for a verdict. Two of the five are photoemission values that their authors think 0.3 and 0.4 eV too small, and two more junctions were left out since laboratories disagree. Its mean error was 0.58 eV in a value, more than the measured values' mean size of 0.34 eV, and 0.43 eV in a change between two junctions, which beats predicting no change (0.73 eV) only through one of the five. Two barriers calculated as 1.1 eV were measured as 0.16 and 0.30 eV, and one calculated as −0.54 eV as 0.15 eV. HSE06, which hadn't been chosen beforehand, did better on the same five, with 0.37 eV in a value and 0.16 eV in a change. The barrier for electrons did worse than predicting no change, with a mean error of 1.2 eV on six junctions, whose values were derived from valence offsets and gaps, or from tunnelling fits that their authors call underestimates (Kim et al., 2017 and 2019; Cho et al., 2021). Alloys and the gaps are unchecked.", "properties": {"barrier for holes": {"bar": "missed, with too few cases, an error in a change of 0.43 eV, against a bar of 0.35 and 0.73 for predicting no change, and an error in a value of 0.58 eV, against a bar of 0.17", "least_change_taken_as_resolved": "0.75 eV"}}, "failed": {"barrier for electrons": "an error in a change of 0.83 eV, against a bar of 0.13 and 0.27 for predicting no change"}}, "warnings": "An alloy is one small ordered cell, the interfaces are undoped, and the atoms don't vibrate. Whether a layer could be grown, or would relax its strain, separate or take another structure, is untested. Each bulk layer keeps a centre of inversion, so a ferroelectric is calculated unpolarised. The superlattice's free planes can polarise. In five junctions with a titanate, barring their moves in the plane changed the r²SCAN line-up by up to 0.05 eV. Relaxed in the DFT code's r²SCAN, eleven alloys' lattice constants lay from 0.1% below to 0.8% above the interpolated ones, so an alloy's strains can be out by that much. Two B cations in equal amounts are in rock-salt order, whose gap may be far from a random alloy's. The layers share an AO plane at one interface and a BO₂ plane at the other, and the barriers are the mean of the two. Those planes leave no charge even where the cations' valences differ, so any electron gas is left out.", "definitions": "The barrier for electrons is the second layer's conduction edge less the first's, and that for holes is the first's valence edge less the second's. Of the four methods, the last is the result, and the only one that the check against measurements speaks of. The substrate only sets the lattice in the plane. Strain is positive under tension, against a lattice that in an alloy is interpolated linearly between calculated ones.", "barriers_from_the_first_layer_into_the_second_eV": {"r²SCAN": {"electrons": -0.386, "holes": 0.271}, "HSE06": {"electrons": -0.186, "holes": 0.437}, "dielectric-dependent hybrid": {"electrons": -0.228, "holes": 0.317}, "that hybrid with spin–orbit coupling": {"electrons": -0.201, "holes": 0.3}}, "calculated_alignment": "staggered (type II)", "layers": [{"material": "PbSnO₃", "is_an_ordered_model_of_an_alloy": false, "strains_along_the_cell_vectors_in_the_plane_percent": [-0.89, -0.89], "principal_strains_in_the_plane_percent": [-0.89, -0.89], "strain_along_the_growth_percent": 0.91, "mean_bonds_A": {"Sn–O": 2.063}, "mean_B_O_B_angles_degrees": {"in the plane": 158.8, "across the plane": 161.3}, "electronic_permittivity_r2scan": 5.58, "share_of_exact_exchange": 0.179, "orbitals_of_the_edges_r2scan": {"valence": {"O 2p": 0.786, "Pb 6s": 0.202, "Pb 6p": 0.005}, "conduction": {"O 2s": 0.126, "O 2p": 0.258, "Sn 5s": 0.563, "Pb 6s": 0.046, "Pb 6p": 0.008}}, "gap_eV": {"r²SCAN": 2.218, "HSE06": 2.903, "dielectric-dependent hybrid": 3.047, "that hybrid with spin–orbit coupling": 3.028}, "structure_before_relaxing_A": {"symbols": ["O", "O", "O", "O", "O", "O", "O", "O", "O", "O", "O", "O", "Sn", "Sn", "Sn", "Sn", "Pb", "Pb", "Pb", "Pb"], "cell": [[5.708, 0.0, 0.0], [0.0, 5.708, 0.0], [0.0, 0.0, 8.187581]], "positions": [[1.2843, 1.5697, -0.204701], [4.1383, 1.2843, 0.204701], [1.5697, 4.4237, -0.204701], [4.4237, 4.1383, 0.204701], [0.285384, 0.0, 2.046895], [2.568616, 2.854, 2.046895], [1.2843, 1.5697, 4.298492], [4.1383, 1.2843, 3.88909], [1.5697, 4.4237, 4.298492], [4.4237, 4.1383, 3.88909], [-0.285384, 0.0, 6.140686], [3.139384, 2.854, 6.140686], [0.0, 0.0, 0.0], [2.854, 2.854, 0.0], [0.0, 0.0, 4.093791], [2.854, 2.854, 4.093791], [2.854, 0.0, 2.046895], [0.0, 2.854, 2.046895], [2.854, 0.0, 6.140686], [0.0, 2.854, 6.140686]]}, "structure_after_relaxing_A": {"symbols": ["O", "O", "O", "O", "O", "O", "O", "O", "O", "O", "O", "O", "Sn", "Sn", "Sn", "Sn", "Pb", "Pb", "Pb", "Pb"], "cell": [[5.708, 0.0, 0.0], [0.0, 5.708, 0.0], [0.0, 0.0, 8.217787]], "positions": [[1.217461, 1.633133, 7.981324], [4.071461, 1.220867, 0.236463], [1.636539, 4.487133, 7.981324], [4.490539, 4.074867, 0.236463], [0.335128, 0.040196, 2.054447], [2.518872, 2.894196, 2.054447], [1.217461, 1.633133, 4.345356], [4.071461, 1.220867, 3.872431], [1.636539, 4.487133, 4.345356], [4.490539, 4.074867, 3.872431], [5.372872, -0.040196, 6.16334], [3.189128, 2.813804, 6.16334], [0.0, -0.0, -0.0], [2.854, 2.854, -0.0], [0.0, -0.0, 4.108893], [2.854, 2.854, 4.108893], [2.858887, -0.097074, 2.054447], [-0.004887, 2.756926, 2.054447], [2.849113, 0.097074, 6.16334], [0.004887, 2.951074, 6.16334]]}}, {"material": "BaTiO₃", "is_an_ordered_model_of_an_alloy": false, "strains_along_the_cell_vectors_in_the_plane_percent": [1.04, 1.04], "principal_strains_in_the_plane_percent": [1.04, 1.04], "strain_along_the_growth_percent": -0.73, "mean_bonds_A": {"Ti–O": 2.006}, "mean_B_O_B_angles_degrees": {"in the plane": 180.0, "across the plane": 180.0}, "electronic_permittivity_r2scan": 6.06, "share_of_exact_exchange": 0.165, "orbitals_of_the_edges_r2scan": {"valence": {"O 2p": 0.999}, "conduction": {"Ti 3d": 1.0}}, "gap_eV": {"r²SCAN": 2.103, "HSE06": 3.154, "dielectric-dependent hybrid": 3.136, "that hybrid with spin–orbit coupling": 3.127}, "structure_before_relaxing_A": {"symbols": ["O", "O", "O", "O", "O", "O", "O", "O", "O", "O", "O", "O", "Ti", "Ti", "Ti", "Ti", "Ba", "Ba", "Ba", "Ba"], "cell": [[5.708, 0.0, 0.0], [0.0, 5.708, 0.0], [0.0, 0.0, 7.938357]], "positions": [[1.2843, 1.5697, -0.198481], [4.1383, 1.2843, 0.198481], [1.5697, 4.4237, -0.198481], [4.4237, 4.1383, 0.198481], [0.285368, 0.0, 1.984589], [2.568632, 2.854, 1.984589], [1.2843, 1.5697, 4.16766], [4.1383, 1.2843, 3.770697], [1.5697, 4.4237, 4.16766], [4.4237, 4.1383, 3.770697], [-0.285368, 0.0, 5.953768], [3.139368, 2.854, 5.953768], [0.0, 0.0, 0.0], [2.854, 2.854, 0.0], [0.0, 0.0, 3.969178], [2.854, 2.854, 3.969178], [2.854, 0.0, 1.984589], [0.0, 2.854, 1.984589], [2.854, 0.0, 5.953768], [0.0, 2.854, 5.953768]]}, "structure_after_relaxing_A": {"symbols": ["O", "O", "O", "O", "O", "O", "O", "O", "O", "O", "O", "O", "Ti", "Ti", "Ti", "Ti", "Ba", "Ba", "Ba", "Ba"], "cell": [[5.708, 0.0, 0.0], [0.0, 5.708, 0.0], [0.0, 0.0, 7.929431]], "positions": [[1.426964, 1.427024, 7.929335], [4.280964, 1.426976, 9.6e-05], [1.427036, 4.281024, 7.929335], [4.281036, 4.280976, 9.6e-05], [0.000145, -2.1e-05, 1.982358], [2.853855, 2.853979, 1.982358], [1.426964, 1.427024, 3.964812], [4.280964, 1.426976, 3.96462], [1.427036, 4.281024, 3.964812], [4.281036, 4.280976, 3.96462], [5.707855, 2.1e-05, 5.947074], [2.854145, 2.854021, 5.947074], [-0.0, -0.0, 0.0], [2.854, 2.854, 0.0], [-0.0, -0.0, 3.964716], [2.854, 2.854, 3.964716], [2.853994, -2e-05, 1.982358], [6e-06, 2.85398, 1.982358], [2.854006, 2e-05, 5.947074], [-6e-06, 2.85402, 5.947074]]}}], "superlattice": {"thicknesses_A": {"BaTiO₃": 21.8, "PbSnO₃": 26.7}, "atoms_held": [1, 3, 6, 8, 11, 14, 17, 20, 23, 26, 29, 31, 34, 36, 39, 42, 45, 48, 51, 53, 56, 59, 63, 66, 70, 73, 76, 79, 82, 85, 89, 92, 95, 98, 102, 105, 108, 111, 115, 118], "structure_before_relaxing_A": {"symbols": ["O", "O", "O", "O", "O", "O", "O", "O", "O", "O", "O", "O", "O", "O", "O", "O", "O", "O", "O", "O", "O", "O", "O", "O", "O", "O", "O", "O", "O", "O", "O", "O", "O", "Ti", "Ti", "Ti", "Ti", "Ti", "Ti", "Ti", "Ti", "Ti", "Ti", "Ti", "Ba", "Ba", "Ba", "Ba", "Ba", "Ba", "Ba", "Ba", "Ba", "Ba", "Ba", "O", "O", "O", "O", "O", "O", "O", "O", "O", "O", "O", "O", "O", "O", "O", "O", "O", "O", "O", "O", "O", "O", "O", "O", "O", "O", "O", "O", "O", "O", "O", "O", "O", "O", "O", "O", "O", "O", "O", "Sn", "Sn", "Sn", "Sn", "Sn", "Sn", "Sn", "Sn", "Sn", "Sn", "Sn", "Sn", "Sn", "Pb", "Pb", "Pb", "Pb", "Pb", "Pb", "Pb", "Pb", "Pb", "Pb", "Pb", "Pb", "Pb"], "cell": [[5.708, 0.0, 0.0], [0.0, 5.708, 0.0], [0.0, 0.0, 48.513743]], "positions": [[1.426964, 1.427024, 48.513647], [1.426964, 1.427024, 7.929335], [1.426964, 1.427024, 15.858766], [4.280964, 1.426976, 7.929527], [4.280964, 1.426976, 15.858958], [1.427036, 4.281024, 48.513647], [1.427036, 4.281024, 7.929335], [1.427036, 4.281024, 15.858766], [4.281036, 4.280976, 7.929527], [4.281036, 4.280976, 15.858958], [0.000145, 5.707979, 1.982358], [0.000145, 5.707979, 9.911789], [0.000145, 5.707979, 17.84122], [2.853855, 2.853979, 1.982358], [2.853855, 2.853979, 9.911789], [2.853855, 2.853979, 17.84122], [1.426964, 1.427024, 3.964812], [1.426964, 1.427024, 11.894243], [1.426964, 1.427024, 19.823674], [4.280964, 1.426976, 3.96462], [4.280964, 1.426976, 11.894051], [4.280964, 1.426976, 19.823482], [1.427036, 4.281024, 3.964812], [1.427036, 4.281024, 11.894243], [1.427036, 4.281024, 19.823674], [4.281036, 4.280976, 3.96462], [4.281036, 4.280976, 11.894051], [4.281036, 4.280976, 19.823482], [5.707855, 2.1e-05, 5.947074], [5.707855, 2.1e-05, 13.876505], [2.854145, 2.854021, 5.947074], [2.854145, 2.854021, 13.876505], [2.854145, 2.854021, 21.805936], [0.0, 0.0, -0.0], [0.0, 0.0, 7.929431], [0.0, 0.0, 15.858862], [2.854, 2.854, 7.929431], [2.854, 2.854, 15.858862], [0.0, 0.0, 3.964716], [0.0, 0.0, 11.894147], [0.0, 0.0, 19.823578], [2.854, 2.854, 3.964716], [2.854, 2.854, 11.894147], [2.854, 2.854, 19.823578], [2.853994, 5.70798, 1.982358], [2.853994, 5.70798, 9.911789], [2.853994, 5.70798, 17.84122], [6e-06, 2.85398, 1.982358], [6e-06, 2.85398, 9.911789], [6e-06, 2.85398, 17.84122], [2.854006, 2e-05, 5.947074], [2.854006, 2e-05, 13.876505], [5.707994, 2.85402, 5.947074], [5.707994, 2.85402, 13.876505], [5.707994, 2.85402, 21.805936], [1.217461, 1.633133, 23.623919], [1.217461, 1.633133, 31.841706], [1.217461, 1.633133, 40.059493], [4.071461, 1.220867, 24.096845], [4.071461, 1.220867, 32.314632], [4.071461, 1.220867, 40.532419], [4.071461, 1.220867, 0.236463], [1.636539, 4.487133, 23.623919], [1.636539, 4.487133, 31.841706], [1.636539, 4.487133, 40.059493], [4.490539, 4.074867, 24.096845], [4.490539, 4.074867, 32.314632], [4.490539, 4.074867, 40.532419], [4.490539, 4.074867, 0.236463], [0.335128, 0.040196, 25.914829], [0.335128, 0.040196, 34.132616], [0.335128, 0.040196, 42.350403], [2.518872, 2.894196, 25.914829], [2.518872, 2.894196, 34.132616], [2.518872, 2.894196, 42.350403], [1.217461, 1.633133, 28.205738], [1.217461, 1.633133, 36.423525], [1.217461, 1.633133, 44.641312], [4.071461, 1.220867, 27.732813], [4.071461, 1.220867, 35.9506], [4.071461, 1.220867, 44.168387], [1.636539, 4.487133, 28.205738], [1.636539, 4.487133, 36.423525], [1.636539, 4.487133, 44.641312], [4.490539, 4.074867, 27.732813], [4.490539, 4.074867, 35.9506], [4.490539, 4.074867, 44.168387], [5.372872, 5.667804, 21.805935], [5.372872, 5.667804, 30.023722], [5.372872, 5.667804, 38.241509], [5.372872, 5.667804, 46.459296], [3.189128, 2.813804, 30.023722], [3.189128, 2.813804, 38.241509], [3.189128, 2.813804, 46.459296], [0.0, 0.0, 23.860382], [0.0, 0.0, 32.078169], [0.0, 0.0, 40.295956], [2.854, 2.854, 23.860382], [2.854, 2.854, 32.078169], [2.854, 2.854, 40.295956], [2.854, 2.854, 0.0], [0.0, 0.0, 27.969275], [0.0, 0.0, 36.187062], [0.0, 0.0, 44.404849], [2.854, 2.854, 27.969275], [2.854, 2.854, 36.187062], [2.854, 2.854, 44.404849], [2.858887, 5.610926, 25.914829], [2.858887, 5.610926, 34.132616], [2.858887, 5.610926, 42.350403], [5.703113, 2.756926, 25.914829], [5.703113, 2.756926, 34.132616], [5.703113, 2.756926, 42.350403], [2.849113, 0.097074, 21.805935], [2.849113, 0.097074, 30.023722], [2.849113, 0.097074, 38.241509], [2.849113, 0.097074, 46.459296], [0.004887, 2.951074, 30.023722], [0.004887, 2.951074, 38.241509], [0.004887, 2.951074, 46.459296]]}, "structure_after_relaxing_A": {"symbols": ["O", "O", "O", "O", "O", "O", "O", "O", "O", "O", "O", "O", "O", "O", "O", "O", "O", "O", "O", "O", "O", "O", "O", "O", "O", "O", "O", "O", "O", "O", "O", "O", "O", "Ti", "Ti", "Ti", "Ti", "Ti", "Ti", "Ti", "Ti", "Ti", "Ti", "Ti", "Ba", "Ba", "Ba", "Ba", "Ba", "Ba", "Ba", "Ba", "Ba", "Ba", "Ba", "O", "O", "O", "O", "O", "O", "O", "O", "O", "O", "O", "O", "O", "O", "O", "O", "O", "O", "O", "O", "O", "O", "O", "O", "O", "O", "O", "O", "O", "O", "O", "O", "O", "O", "O", "O", "O", "O", "O", "Sn", "Sn", "Sn", "Sn", "Sn", "Sn", "Sn", "Sn", "Sn", "Sn", "Sn", "Sn", "Sn", "Pb", "Pb", "Pb", "Pb", "Pb", "Pb", "Pb", "Pb", "Pb", "Pb", "Pb", "Pb", "Pb"], "cell": [[5.708, 0.0, 0.0], [0.0, 5.708, 0.0], [0.0, 0.0, 48.513743]], "positions": [[1.408823, 1.368618, 48.397141], [1.426964, 1.427024, 7.929335], [1.361563, 1.393437, 15.861563], [4.280964, 1.426976, 7.929527], [4.217716, 1.459274, 15.868874], [1.388029, 4.301345, 48.394888], [1.427036, 4.281024, 7.929335], [1.362741, 4.31314, 15.858147], [4.281036, 4.280976, 7.929527], [4.218798, 4.248939, 15.865829], [0.037773, 5.688345, 1.969343], [0.000145, 5.707979, 9.911789], [-0.02837, 5.699448, 17.850857], [2.81387, 2.818823, 2.013772], [2.853855, 2.853979, 9.911789], [2.799438, 2.857361, 17.839934], [1.395171, 1.364543, 3.979387], [1.426964, 1.427024, 11.894243], [1.363239, 1.384916, 19.832647], [4.31627, 1.360046, 3.955031], [4.280964, 1.426976, 11.894051], [4.220649, 1.459096, 19.787675], [1.456689, 4.220546, 3.98004], [1.427036, 4.281024, 11.894243], [1.355924, 4.299793, 19.847068], [4.247038, 4.216275, 3.956151], [4.281036, 4.280976, 11.894051], [4.201964, 4.252002, 19.807241], [5.70338, -0.01975, 5.960193], [5.707855, 2.1e-05, 13.876505], [2.857842, 2.833741, 5.954473], [2.854145, 2.854021, 13.876505], [2.897785, 2.763988, 21.784355], [-0.019203, 0.030561, -0.053853], [0.0, 0.0, 7.929431], [0.130711, -0.0019, 15.859742], [2.854, 2.854, 7.929431], [2.982783, 2.854741, 15.866658], [0.004131, 0.132649, 3.949964], [0.0, 0.0, 11.894147], [0.142625, 0.00476, 19.817512], [2.846494, 2.985977, 3.976371], [2.854, 2.854, 11.894147], [2.985956, 2.868179, 19.825668], [2.850638, 5.728322, 1.974522], [2.853994, 5.70798, 9.911789], [2.903668, 5.710698, 17.847711], [-0.002678, 2.89073, 1.97498], [6e-06, 2.85398, 9.911789], [0.04633, 2.852723, 17.838158], [2.855531, 0.024538, 5.962965], [2.854006, 2e-05, 13.876505], [5.705434, 2.877414, 5.962918], [5.707994, 2.85402, 13.876505], [5.748531, 2.876489, 21.784967], [1.212193, 1.633041, 23.838407], [1.217461, 1.633133, 31.841706], [1.212609, 1.637463, 40.082558], [4.065682, 1.201712, 23.935065], [4.071461, 1.220867, 32.314632], [4.063466, 1.213413, 40.518898], [4.330962, 1.39328, 0.021603], [1.65973, 4.502725, 23.688185], [1.636539, 4.487133, 31.841706], [1.639638, 4.490675, 40.075901], [4.497134, 4.05812, 23.991477], [4.490539, 4.074867, 32.314632], [4.497022, 4.067821, 40.516391], [4.310924, 4.314634, 0.014125], [0.282845, -0.04755, 25.928486], [0.335128, 0.040196, 34.132616], [0.310112, 0.036261, 42.354655], [2.576175, 2.98732, 25.928084], [2.518872, 2.894196, 34.132616], [2.543076, 2.894462, 42.345391], [1.195861, 1.659977, 28.141318], [1.217461, 1.633133, 36.423525], [1.170559, 1.677366, 44.575093], [4.053617, 1.208376, 27.759332], [4.071461, 1.220867, 35.9506], [4.020354, 1.155743, 44.245755], [1.65686, 4.512697, 28.183855], [1.636539, 4.487133, 36.423525], [1.690733, 4.528313, 44.591795], [4.518795, 4.049035, 27.80763], [4.490539, 4.074867, 35.9506], [4.54735, 4.011957, 44.269765], [5.511102, 5.718465, 21.782588], [5.383225, 5.680686, 30.029505], [5.372872, 5.667804, 38.241509], [5.513768, 5.639877, 46.476308], [3.177562, 2.797122, 30.030696], [3.189128, 2.813804, 38.241509], [3.109677, 2.771538, 46.428992], [0.016534, -0.012114, 23.867648], [0.0, 0.0, 32.078169], [-0.007409, -0.001642, 40.294348], [2.847942, 2.847355, 23.86679], [2.854, 2.854, 32.078169], [2.861929, 2.85413, 40.288998], [2.850924, 2.863539, -0.05454], [-0.014451, 0.00395, 27.97813], [0.0, 0.0, 36.187062], [0.011399, -0.000621, 44.41758], [2.864572, 2.855969, 27.980964], [2.854, 2.854, 36.187062], [2.845667, 2.844867, 44.391764], [2.787063, 5.575829, 25.887758], [2.858887, 5.610926, 34.132616], [2.831938, 5.609021, 42.352658], [5.738522, 2.787631, 25.930804], [5.703113, 2.756926, 34.132616], [5.732229, 2.747094, 42.35749], [3.012878, 0.098487, 21.762358], [2.856094, 0.104148, 30.023585], [2.849113, 0.097074, 38.241509], [2.894669, 0.083799, 46.485733], [-0.004036, 2.955428, 30.015785], [0.004887, 2.951074, 38.241509], [-0.052193, 2.997548, 46.484302]]}}, "run_times": ["r²SCAN relaxation of a strained layer in the DFT code, 4 runs (20 atoms): 21 to 48 s each on 16 vCPUs (AMD EPYC, Intel Xeon).", "r²SCAN bands and permittivity of a strained layer in the DFT code, 2 runs (20 atoms): 48 to 63 s each on 16 vCPUs (AMD EPYC).", "r²SCAN, HSE06, dielectric-dependent hybrid and spin–orbit levels of a strained layer in the DFT code, 2 runs (20 atoms): 100 to 181 s each on 16 vCPUs (AMD EPYC).", "r²SCAN relaxation of the superlattice (120 atoms): 626 s on 16 vCPUs (Intel Xeon)."]}